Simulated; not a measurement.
{"formula": "SmLuS3", "space_group": "Cmcm", "property": "electric field gradients and quadrupole couplings", "method": {"name": "r²SCAN", "program": "our DFT code", "known_error": "In our tests on 74 crystals, 83 quadrupole couplings of various elements lay typically 10% from the measured ones, and within 25% four times in five, though small ones can be far off."}, "notes": ["The gradients are for atoms at rest. Vzz is the tensor's principal value of largest size. A coupling is the size of eQVzz/h, for the isotope's tabulated quadrupole moment Q (Stone, IAEA, INDC(NDS)-0833, 2021). A site's number counts its element's sites in the structure's order.", "Spin–orbit coupling is left out, which can move the gradients at and beside Lu. In our tests it moved some heavy elements' by next to nothing, and Bi's in Bi₂Se₃ by over half.", "Any hyperfine field from the 4f moments of Sm is left out.", "The remaining notes are on the crystal's structure and ground state.", "Sm is calculated as trivalent, with its 4f electrons held in the core, so their moment and levels are left out. Its PAW file is pslibrary's, regenerated with an added f projector that was set by agreement with VASP.", "Sm's empty 4f level may really lie below the conduction band, and narrow the gap."], "caution": "Some of these results are doubtful; see the notes after them.", "structure": {"cell": {"a": 3.828, "b": 12.49, "c": 9.435}, "sites": [["Sm", "4c", 0, 0.2524, 0.25], ["Lu", "4a", 0, 0, 0], ["S", "4c", 0, 0.911, 0.25], ["S", "8f", 0, 0.3575, 0.5649]], "relaxed_in": "r²SCAN", "starting_structure": "a guess, made by putting other elements into another crystal's structure, and relaxing or resizing it with learned potentials"}, "values": {"sites": {"Sm": {"Vzz_1e21_V_per_m2": null}, "Lu": {"Vzz_1e21_V_per_m2": -8.21, "asymmetry": 0.32, "isotope": "175Lu", "quadrupole_coupling_size_MHz": 693, "highest_NQR_line_MHz": 147}, "S1": {"Vzz_1e21_V_per_m2": 2.0, "asymmetry": 0.42, "Vzz_axis": "along b", "isotope": "33S", "quadrupole_coupling_size_MHz": 3.35, "highest_NQR_line_MHz": 1.72}, "S2": {"Vzz_1e21_V_per_m2": -2.5, "asymmetry": 0.12, "Vzz_axis": "at 72° to its shortest bond (to Lu)", "isotope": "33S", "quadrupole_coupling_size_MHz": 4.2, "highest_NQR_line_MHz": 2.1}}}, "ground_state": {"method": "r²SCAN", "program": "our DFT code", "energy_above_hull_meV_per_atom": 0, "magnetic_order_without_4f_moments": "none"}, "notes_on_the_results": {"notes": ["In 10²¹ V/m², Vzz comes out as −9.21 (asymmetry 0.87) at Sm. That isn't given as a value, since the 4f electrons are frozen as a round shell, which leaves out their own gradient.", "By Löwdin's projections, S1's p orbital along the axis of Vzz holds 1.56 electrons, and the two across it 1.60 each on average; S2's p orbital along the axis of Vzz holds 1.64 electrons, and the two across it 1.57 each on average. These counts move charge from anions to cations, so they compare only between sites with like neighbours, and to about 0.03 electron. In our tests an imbalance of under 0.2 electron followed the gradient poorly.", "Where the asymmetry is near 1, Vzz's sign and axis say little.", "The remaining notes are on the crystal's structure and ground state.", "Learned potentials relaxed some other structures of this formula and put them higher, and DFT didn't calculate them, so one may still be lower.", "At its size, the gap in r²SCAN is typically 20 to 40% too narrow, by our tests, and can be under half the real one."]}, "run_times": {"this_property": ["Our DFT code, r²SCAN single point with electric field gradients (10 atoms, 160 k-points): 20 s on 4 vCPUs (Intel Xeon).", "Our DFT code, r²SCAN single point (10 atoms, 160 k-points): 33 s on 4 vCPUs (Intel Xeon).", "Together these used 3.5 vCPU-minutes."]}}